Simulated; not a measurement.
{"series": "H that leaves one passivated site, to end in a nearby bond (at H99, a dangling bond on Ge, backed by three Ge) in a stack of SiO₂ on Ge(001), by the charge", "what_changes": "the charge", "about": "These values are gathered from the members' own records, and the series may have further members that aren't given here. A pair of members is compared in the methods that have both. The methods disagree on it if two put it in opposite orders, each by more than any stated margin, and it's otherwise too close to tell if one is within that margin. Signs are counted likewise. A percentage is null where the mean size is within the margin. Agreement between methods doesn't show that they're right.", "quantities": [{"quantity": "the barrier from the start, in eV", "methods_and_checks": [{"for": ["no added charge"], "about": "Plane-wave PAW DFT, with waves that fade out about a cutoff of 510 eV and end at 561, the one k-point (¼, ¼, ¼) and 0.01 eV of Gaussian smearing. A learned potential proposed each route, and r²SCAN and HSE06 each relaxed its ends and its elastic band, unless a member's note says otherwise. The other hybrids are single points on HSE06's path, and the other functionals on r²SCAN's. Each member has its own lowest route, so the partner atoms can differ, as well as what the series changes. A route has a start and an end. Each is this route's own local minimum, with the reactants or the products side by side, and their lowest form can lie well under it. Against 10 measured activation energies of H₂'s reaction with dangling bonds and of the H's loss, with zero-point terms, HSE06 was 0.35 eV off on average (16% of their size). That missed our marks, but beat predicting no change between like cases. The others' mean misses were: HISS 0.36 eV (17%), r²SCAN 0.39 eV (18%). At the Si and Ge of a channel, its barriers counted from H₂ in the gas were on average 0.33 eV too low (21%), and its energies to free an H atom 0.48 eV too high (18%). Some of the measured barriers count from H₂ dissolved in the oxide, which could move that first error by 0.1 eV (6%) either way. Those are all in Si, SiGe, SiC or SiO₂, and no other material's, passivant's or step's energy was checked."}, {"for": ["+1"], "about": "Plane-wave PAW DFT, with waves that fade out about a cutoff of 510 eV and end at 561, the one k-point (¼, ¼, ¼) and 0.01 eV of Gaussian smearing. A learned potential proposed each route, and r²SCAN and HSE06 each relaxed its ends and its elastic band, unless a member's note says otherwise. The other hybrids are single points on HSE06's path, and the other functionals on r²SCAN's. Each member has its own lowest route, so the partner atoms can differ, as well as what the series changes. A route has a start and an end. Each is this route's own local minimum, with the reactants or the products side by side, and their lowest form can lie well under it. Against 10 measured activation energies of H₂'s reaction with dangling bonds and of the H's loss, with zero-point terms, HSE06 was 0.35 eV off on average (16% of their size). That missed our marks, but beat predicting no change between like cases. The others' mean misses were: HISS 0.36 eV (17%), r²SCAN 0.39 eV (18%). At the Si and Ge of a channel, its barriers counted from H₂ in the gas were on average 0.33 eV too low (21%), and its energies to free an H atom 0.48 eV too high (18%). Some of the measured barriers count from H₂ dissolved in the oxide, which could move that first error by 0.1 eV (6%) either way. Those are all in Si, SiGe, SiC or SiO₂, and no other material's, passivant's or step's energy was checked. "}], "members": [{"member": "no added charge", "note": "It breaks Ge2–H202 and Ge5–Ge13. It forms Ge5–H202 and Ge13–H202. In r²SCAN another route's end, with the products placed otherwise, lies 0.16 eV under this one's, so the barrier from there is that much higher.", "HSE06": 1.98, "HISS": 2.29, "r²SCAN": 1.9, "RPBE": 1.57}, {"member": "+1", "note": "It breaks Ge2–H202 and Ge5–Ge13. It forms Ge5–H202 and Ge13–H202. The hybrids' values are single points on r²SCAN's path. In r²SCAN another route's end, with the products placed otherwise, lies 0.15 eV under this one's, so the barrier from there is that much higher. In HSE06, HISS and r²SCAN throughout the step a carrier stays in the stack's own bands, or on atoms further from the site, so the reacting atoms have another charge than the cell's, and the energies have no correction.", "HSE06": 1.96, "HISS": 2.26, "r²SCAN": 1.89}], "agreement": {"margin": 0.05, "all methods": {"on_each_member's_sign": {"agree": 2, "disagree": 0}, "on_each_pair's_order": {"agree": 0, "disagree": 0, "too_close_to_tell": 1}}, "HISS against HSE06": {"on_each_member's_sign": {"agree": 2, "disagree": 0}, "on_each_pair's_order": {"agree": 0, "disagree": 0, "too_close_to_tell": 1}, "mean_difference": 0.305, "mean_absolute_difference_as_percent_of_the_mean_size": 15.5, "mean_absolute_difference_in_changes_between_members_as_percent_of_their_mean_size": null}, "r²SCAN against HSE06": {"on_each_member's_sign": {"agree": 2, "disagree": 0}, "on_each_pair's_order": {"agree": 0, "disagree": 0, "too_close_to_tell": 1}, "mean_difference": -0.075, "mean_absolute_difference_as_percent_of_the_mean_size": 3.8, "mean_absolute_difference_in_changes_between_members_as_percent_of_their_mean_size": null}}}, {"quantity": "the reverse barrier, in eV", "methods_and_checks": [{"for": ["no added charge"], "about": "Plane-wave PAW DFT, with waves that fade out about a cutoff of 510 eV and end at 561, the one k-point (¼, ¼, ¼) and 0.01 eV of Gaussian smearing. A learned potential proposed each route, and r²SCAN and HSE06 each relaxed its ends and its elastic band, unless a member's note says otherwise. The other hybrids are single points on HSE06's path, and the other functionals on r²SCAN's. Each member has its own lowest route, so the partner atoms can differ, as well as what the series changes. A route has a start and an end. Each is this route's own local minimum, with the reactants or the products side by side, and their lowest form can lie well under it. Against 10 measured activation energies of H₂'s reaction with dangling bonds and of the H's loss, with zero-point terms, HSE06 was 0.35 eV off on average (16% of their size). That missed our marks, but beat predicting no change between like cases. The others' mean misses were: HISS 0.36 eV (17%), r²SCAN 0.39 eV (18%). At the Si and Ge of a channel, its barriers counted from H₂ in the gas were on average 0.33 eV too low (21%), and its energies to free an H atom 0.48 eV too high (18%). Some of the measured barriers count from H₂ dissolved in the oxide, which could move that first error by 0.1 eV (6%) either way. Those are all in Si, SiGe, SiC or SiO₂, and no other material's, passivant's or step's energy was checked."}, {"for": ["+1"], "about": "Plane-wave PAW DFT, with waves that fade out about a cutoff of 510 eV and end at 561, the one k-point (¼, ¼, ¼) and 0.01 eV of Gaussian smearing. A learned potential proposed each route, and r²SCAN and HSE06 each relaxed its ends and its elastic band, unless a member's note says otherwise. The other hybrids are single points on HSE06's path, and the other functionals on r²SCAN's. Each member has its own lowest route, so the partner atoms can differ, as well as what the series changes. A route has a start and an end. Each is this route's own local minimum, with the reactants or the products side by side, and their lowest form can lie well under it. Against 10 measured activation energies of H₂'s reaction with dangling bonds and of the H's loss, with zero-point terms, HSE06 was 0.35 eV off on average (16% of their size). That missed our marks, but beat predicting no change between like cases. The others' mean misses were: HISS 0.36 eV (17%), r²SCAN 0.39 eV (18%). At the Si and Ge of a channel, its barriers counted from H₂ in the gas were on average 0.33 eV too low (21%), and its energies to free an H atom 0.48 eV too high (18%). Some of the measured barriers count from H₂ dissolved in the oxide, which could move that first error by 0.1 eV (6%) either way. Those are all in Si, SiGe, SiC or SiO₂, and no other material's, passivant's or step's energy was checked. "}], "members": [{"member": "no added charge", "note": "It breaks Ge2–H202 and Ge5–Ge13. It forms Ge5–H202 and Ge13–H202. In r²SCAN another route's end, with the products placed otherwise, lies 0.16 eV under this one's, so the barrier from there is that much higher.", "HSE06": 0.59, "HISS": 0.7, "r²SCAN": 0.58, "RPBE": 0.44}, {"member": "+1", "note": "It breaks Ge2–H202 and Ge5–Ge13. It forms Ge5–H202 and Ge13–H202. The hybrids' values are single points on r²SCAN's path. In r²SCAN another route's end, with the products placed otherwise, lies 0.15 eV under this one's, so the barrier from there is that much higher. In HSE06, HISS and r²SCAN throughout the step a carrier stays in the stack's own bands, or on atoms further from the site, so the reacting atoms have another charge than the cell's, and the energies have no correction.", "HSE06": 0.57, "HISS": 0.68, "r²SCAN": 0.56}], "agreement": {"margin": 0.05, "all methods": {"on_each_member's_sign": {"agree": 2, "disagree": 0}, "on_each_pair's_order": {"agree": 0, "disagree": 0, "too_close_to_tell": 1}}, "HISS against HSE06": {"on_each_member's_sign": {"agree": 2, "disagree": 0}, "on_each_pair's_order": {"agree": 0, "disagree": 0, "too_close_to_tell": 1}, "mean_difference": 0.11, "mean_absolute_difference_as_percent_of_the_mean_size": 19.0, "mean_absolute_difference_in_changes_between_members_as_percent_of_their_mean_size": null}, "r²SCAN against HSE06": {"on_each_member's_sign": {"agree": 2, "disagree": 0}, "on_each_pair's_order": {"agree": 0, "disagree": 0, "too_close_to_tell": 1}, "mean_difference": -0.01, "mean_absolute_difference_as_percent_of_the_mean_size": 1.7, "mean_absolute_difference_in_changes_between_members_as_percent_of_their_mean_size": null}}}, {"quantity": "the reaction energy, in eV", "methods_and_checks": [{"for": ["no added charge"], "about": "Plane-wave PAW DFT, with waves that fade out about a cutoff of 510 eV and end at 561, the one k-point (¼, ¼, ¼) and 0.01 eV of Gaussian smearing. A learned potential proposed each route, and r²SCAN and HSE06 each relaxed its ends and its elastic band, unless a member's note says otherwise. The other hybrids are single points on HSE06's path, and the other functionals on r²SCAN's. Each member has its own lowest route, so the partner atoms can differ, as well as what the series changes. A route has a start and an end. Each is this route's own local minimum, with the reactants or the products side by side, and their lowest form can lie well under it. Against 10 measured activation energies of H₂'s reaction with dangling bonds and of the H's loss, with zero-point terms, HSE06 was 0.35 eV off on average (16% of their size). That missed our marks, but beat predicting no change between like cases. The others' mean misses were: HISS 0.36 eV (17%), r²SCAN 0.39 eV (18%). At the Si and Ge of a channel, its barriers counted from H₂ in the gas were on average 0.33 eV too low (21%), and its energies to free an H atom 0.48 eV too high (18%). Some of the measured barriers count from H₂ dissolved in the oxide, which could move that first error by 0.1 eV (6%) either way. Those are all in Si, SiGe, SiC or SiO₂, and no other material's, passivant's or step's energy was checked."}, {"for": ["+1"], "about": "Plane-wave PAW DFT, with waves that fade out about a cutoff of 510 eV and end at 561, the one k-point (¼, ¼, ¼) and 0.01 eV of Gaussian smearing. A learned potential proposed each route, and r²SCAN and HSE06 each relaxed its ends and its elastic band, unless a member's note says otherwise. The other hybrids are single points on HSE06's path, and the other functionals on r²SCAN's. Each member has its own lowest route, so the partner atoms can differ, as well as what the series changes. A route has a start and an end. Each is this route's own local minimum, with the reactants or the products side by side, and their lowest form can lie well under it. Against 10 measured activation energies of H₂'s reaction with dangling bonds and of the H's loss, with zero-point terms, HSE06 was 0.35 eV off on average (16% of their size). That missed our marks, but beat predicting no change between like cases. The others' mean misses were: HISS 0.36 eV (17%), r²SCAN 0.39 eV (18%). At the Si and Ge of a channel, its barriers counted from H₂ in the gas were on average 0.33 eV too low (21%), and its energies to free an H atom 0.48 eV too high (18%). Some of the measured barriers count from H₂ dissolved in the oxide, which could move that first error by 0.1 eV (6%) either way. Those are all in Si, SiGe, SiC or SiO₂, and no other material's, passivant's or step's energy was checked. "}], "members": [{"member": "no added charge", "note": "It breaks Ge2–H202 and Ge5–Ge13. It forms Ge5–H202 and Ge13–H202. In r²SCAN another route's end, with the products placed otherwise, lies 0.16 eV under this one's, so the barrier from there is that much higher.", "HSE06": 1.39, "HISS": 1.6, "r²SCAN": 1.33, "RPBE": 1.13}, {"member": "+1", "note": "It breaks Ge2–H202 and Ge5–Ge13. It forms Ge5–H202 and Ge13–H202. The hybrids' values are single points on r²SCAN's path. In r²SCAN another route's end, with the products placed otherwise, lies 0.15 eV under this one's, so the barrier from there is that much higher. In HSE06, HISS and r²SCAN throughout the step a carrier stays in the stack's own bands, or on atoms further from the site, so the reacting atoms have another charge than the cell's, and the energies have no correction.", "HSE06": 1.39, "HISS": 1.59, "r²SCAN": 1.32}], "agreement": {"margin": 0.05, "all methods": {"on_each_member's_sign": {"agree": 2, "disagree": 0}, "on_each_pair's_order": {"agree": 0, "disagree": 0, "too_close_to_tell": 1}}, "HISS against HSE06": {"on_each_member's_sign": {"agree": 2, "disagree": 0}, "on_each_pair's_order": {"agree": 0, "disagree": 0, "too_close_to_tell": 1}, "mean_difference": 0.205, "mean_absolute_difference_as_percent_of_the_mean_size": 14.7, "mean_absolute_difference_in_changes_between_members_as_percent_of_their_mean_size": null}, "r²SCAN against HSE06": {"on_each_member's_sign": {"agree": 2, "disagree": 0}, "on_each_pair's_order": {"agree": 0, "disagree": 0, "too_close_to_tell": 1}, "mean_difference": -0.065, "mean_absolute_difference_as_percent_of_the_mean_size": 4.7, "mean_absolute_difference_in_changes_between_members_as_percent_of_their_mean_size": null}}}]}